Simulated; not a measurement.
{"formula": "YIr2Si2", "space_group": "I4/mmm", "property": "relaxed structure and formation energy", "method": {"name": "r²SCAN", "program": "our DFT code", "known_error": "On alloys and other crystals with few anions or none in our tests, it missed measured formation enthalpies by 0.05 eV per atom and volumes by 1.5% on average."}, "notes": ["A learned potential took the relaxation's first steps, and DFT finished it. No distortion of lower symmetry was looked for, except any that an order of spins or orbitals brings, so the crystal may be unstable against one.", "The values with spin–orbit coupling rest on a further run, with no atom moved. All the others leave it out. In our tests on six compounds, our DFT code and VASP differed by 0.01 eV per atom on average in the coupling's effect on the formation energy.", "The hull is built from a list of measured and predicted phases of these elements, in the same method. Most of those were relaxed by a learned potential and then loosely by DFT, which in a few left the potential's cell as it was.", "In our tests the cohesive energies of 22 transition metals missed by 0.4 eV per atom on average, and a compound carries its elements' errors in proportion.", "The states at the Fermi level are averaged over about 0.1 eV.", "The formation energy is relative to hcp Y (ferromagnetic in r²SCAN, unlike the real metal; the moments lower it by about 40 meV per atom), fcc Ir and diamond Si.", "The relaxed crystal is itself among the listed phases, one from the Materials Project."], "values": {"formation_energy_eV_per_atom": -1.175, "energy_above_hull_meV_per_atom": 0, "cohesive_energy_eV_per_atom": 6.72, "band_gap_eV": 0.0, "states_at_fermi_level_per_eV_per_atom": 0.35, "unenhanced_sommerfeld_coefficient_mJ_per_K2_per_mol_of_atoms": 0.83, "density_g_per_cm3": 10.73, "volume_Å3_per_atom": 16.39, "magnetic_order": "none", "formation_energy_with_spin_orbit_eV_per_atom": -1.156, "band_gap_with_spin_orbit_eV": 0.0, "states_at_fermi_level_with_spin_orbit_per_eV_per_atom": 0.35, "dimensions_of_bonding": 3, "is_polar": false, "nearest_neighbours_Å": {"Ir–Si": 2.39, "Y–Si": 3.12}, "neighbours": {"Y": "8 Si at 3.12 Å and 8 Ir at 3.21 Å", "Ir": "4 Si at 2.39 Å, 4 Ir at 2.87 Å and 4 Y at 3.21 Å", "Si": "4 Ir at 2.39 Å, 1 Si at 2.43 Å and 4 Y at 3.12 Å"}, "lowest_mixture_of_other_formulas": [{"formula": "Y4Ir13Si9", "space_group": "Pmmn", "share_of_atoms": 0.416, "formation_energy_eV_per_atom": -1.069, "structure_is_by_analogy": true}, {"formula": "Y2Ir3Si5", "space_group": "Ibam", "share_of_atoms": 0.32, "formation_energy_eV_per_atom": -1.048, "structure_is_from": "the Materials Project"}, {"formula": "Y3Ir4Si4", "space_group": "Immm", "share_of_atoms": 0.264, "formation_energy_eV_per_atom": -1.139, "structure_is_from": "Alexandria"}], "energy_above_that_mixture_meV_per_atom": -95}, "measured": ["Measured on YIr2Si2 (P4/nmm): Sommerfeld coefficient 1.6 mJ/(K² mol of atoms) (from the heat capacity, on a polycrystal).", "Measured on YIr2Si2 (P4/nmm): band gap 0 eV (a metal, no gap).", "Measured on YSi2Ir2 (P4/nmm): volume 16.12 Å³/atom (293 K, diffraction)."], "structure": {"cell": {"a": 4.061, "c": 9.935}, "sites": [["Y", "2a", 0, 0, 0], ["Ir", "4d", 0, 0.5, 0.25], ["Si", "4e", 0, 0, 0.3778]], "relaxed_in": "r²SCAN", "before_relaxation": {"source": "a calculated one from the Materials Project", "space_group": "I4/mmm", "cell": {"a": 4.068, "c": 9.926}, "sites": [["Y", "2a", 0, 0, 0], ["Ir", "4d", 0, 0.5, 0.25], ["Si", "4e", 0, 0, 0.378]]}}, "notes_on_the_results": {"notes": ["Learned potentials relaxed some other structures of this formula and put them higher, and DFT didn't calculate them, so one may still be lower. Of those with another symmetry than this one, the nearest is in space group P4/nmm, and is estimated to lie about 30 meV per atom higher.", "No lower state came from starting with parallel or opposed spins."]}, "run_times": {"relaxation_and_ground_state": ["Our DFT code, r²SCAN single point, 11 runs: from 2 s (5 atoms, 400 k-points, light settings) to 18 s (10 atoms, 216 k-points, spin-polarised, light settings) on 4 vCPUs (AMD EPYC), summing to 76 s.", "Our DFT code, r²SCAN single point (10 atoms, 256 k-points, spin-polarised, light settings): 16 s on 16 vCPUs (Intel Xeon).", "Our DFT code, r²SCAN relaxation (5 atoms, 512 k-points, 6 steps): 17 s on 4 vCPUs (AMD EPYC).", "Our DFT code, r²SCAN single point with band energies (5 atoms, 512 k-points, bands at 284 k-points): 8 s on 4 vCPUs (AMD EPYC).", "Our DFT code, r²SCAN single point with density of states (5 atoms, 243 k-points, 1,944-point k-mesh for the density of states): 4 s on 4 vCPUs (AMD EPYC).", "Our DFT code, r²SCAN+SOC single point with density of states (5 atoms, 243 k-points, 1,944-point k-mesh for the density of states): 17 s on 16 vCPUs (AMD EPYC).", "Together these used 16 vCPU-minutes."]}}